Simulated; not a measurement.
{"reaction": "[Ce(OH)₃(H₂O)₄]⁺ + H⁺ + e⁻ ⇌ [Ce(OH)₂(H₂O)₅]⁺", "what": "Reduction of Ce(IV) with only water's ligands, at a net charge of +1, to Ce(III), with a proton for each electron", "about": "An equilibrium in water at 25 °C and infinite dilution, of the sort that decides what wet etches, cleans and polishes dissolve and keep in solution. A complex here has one central atom, and is given in its lowest form found, with whatever number of bound waters that has. Ions and ligands are crossed to fill series, so many of these species would really precipitate, polymerise or react further, or form too slowly to be seen, and none of that is considered.", "series": ["Reduction of M(IV) with only water's ligands, at a net charge of +1, to M(III), with a proton for each electron", "Reduction of Ce(IV) with only water's ligands, at a net charge of q, to Ce(III), with a proton for each electron"], "method": {"solvent": "There are two models of the water, both inside a continuum. The fuller one gives each solute 12 explicit outer waters, beyond any that are bound to its centre. The other has no outer waters. The continuum has no hydrogen bonds, and hydrates small or highly charged ions too weakly, so without outer waters a reaction that neutralises charge is often too favourable by many powers of ten.", "structures": "The learned potential OrbMol-v2, with a cheap continuum and corrections from DFT, searched the number of bound waters, the donors, the protons' places, the shape and the conformation. The lowest forms were then relaxed in B3LYP-D4 by PySCF, in C-PCM water with SMD's radii, with def2-SVP on H to F, def2-TZVP on heavier atoms (less the main groups' f functions), and diffuse functions on N, chalcogens and halogens. They were ranked by their free energy in ωB97M-V, the main method, less 8 kJ/mol for each bound water, which is our estimate of its gain from outer waters. The lowest was given outer waters, as were any close second and any likely form with one or two more bound waters, which may last only among outer ones. The lowest of those was then taken, by that method and the potential's vibrations, or by DFT's own where those were in doubt. It's used in every method. The model with no outer waters uses the form from which that cluster was begun, which needn't be its own lowest. Except under its clusters, a species is described below as it is with no outer waters.", "outer_waters": "The learned potential searched about 250 arrangements of the outer waters on that form, and B3LYP-D4 relaxed the whole of the likeliest cluster in which the solute keeps its protons and ligands. Its vibrations are from one-sided differences of DFT's forces, less the potential's estimate of their anharmonic error. A solute X has the chemical potential of X(H₂O)₁₂, less that of (H₂O)₁₂ at a twelfth of the liquid's concentration. One minimum so stands for the liquid's many arrangements. Bound waters may come off as it relaxes, which leaves more than 12 outer ones, and those further ones are subtracted at water's own chemical potential. The solute's conformation isn't searched again among the waters, so it may keep an inner hydrogen bond that they would really open. A free ligand, or an ion with only water's ligands, usually has the mean of two or three independent searches. Any CCSD(T) value with outer waters is ωB97M-V's, plus what CCSD(T) changes in the reaction without them, in which each proton is for this counted as H₃O⁺ less H₂O. There is none if a species has another form among the waters.", "free_energies": "All methods share the terms for nuclear motion: a rigid rotor with B3LYP-D4's unscaled harmonic vibrations, from differences of its forces, with Grimme's free-rotor entropy for modes under about 100 cm⁻¹. Small imaginary wavenumbers, which waters' nearly free turns often give, count as real. The terms include the spin's multiplicity and the symmetry number, which for a complex and its clusters is that of its donors on the nearest ideal polyhedron, halved if it's chiral and its ligand isn't. A linear complex has the whole molecule's, if that is larger. Other forms, conformers and orbital degeneracy aren't counted. Solutes are at 1 mol/L, and water is the pure liquid.", "stand_ins": "So it searched again, with a closed-shell element standing in for the centre, for the outer waters of [Ce(OH)₃(H₂O)₄]⁺, and for the forms and outer waters of [Ce(OH)₂(H₂O)₅]⁺. DFT relaxed both results with the real element, and the second was taken if it was clearly lower or a new form.", "energies": "Final energies are single points by PySCF, in the def2-TZVPD basis with density fitting, in SMD's continuum of water at 25 °C, with SMD18's radii for Br and I and at least 2 Å for each metal. Elements past Kr have def2's scalar-relativistic core potentials, and there is no other relativity, no spin–orbit coupling and no counterpoise correction. The second continuum is C-PCM, with 1.2 times the van der Waals radii (1.32 Å for H, and at least 2.4 Å for metals) and no surface tensions. The values in a vacuum are on the same structures. There most ions with two or more negative charges don't bind their last electrons, which only the basis holds in. Ce has def2-TZVP, with no diffuse functions. Open shells are unrestricted. Several fillings of the centre's open shell were tried where its levels lie close. ", "water": "With outer waters, a water molecule's chemical potential is the step from (H₂O)₁₂ to (H₂O)₁₃, by the means of about 16 searches of each. Without them, it's that of one molecule in the continuum, at 55.34 mol/L.", "electrons": "The electron is at the standard hydrogen electrode, with H₂ gas at 1 bar calculated in the same method.", "properties": "Charges, spins and Wiberg's bond orders are of ωB97M-V's orbitals in SMD, in intrinsic atomic orbitals that are built on the free atoms' Hartree–Fock orbitals. The frontier levels are that calculation's too, where the lowest empty one is often a diffuse state, and the dipole is about the centre of mass.", "tests": "Of 464 species that were searched again with twice the starts, 13 came out over 14 kJ/mol lower with outer waters, which is 2.5 powers of ten in a constant, and 13 as much higher. The largest fall was 25 kJ/mol. Of 925 searches of outer waters on ions that had several, 1 ended over 25 kJ/mol above their middle one, or the lower of two. Such a stray is left out, but wouldn't be noticed in a complex with a ligand, which nearly always has only one. In 189 reactions with no outer waters, ωB97M-V/def2-QZVPPD was 2.9 kJ/mol from the main method on average (4.2% of their free energies' mean size). In 189 reactions with no outer waters, ωB97M-V by Psi4 was 0.9 kJ/mol from the main method on average (1.3% of their free energies' mean size).", "runs": "The runs below include those on rival forms, whose warnings needn't apply to the forms that are used."}, "results": [{"model": "with 12 outer waters", "equation": "[Ce(OH)₃(H₂O)₄]⁺ + H⁺ + e⁻ ⇌ [Ce(OH)₂(H₂O)₅]⁺", "known_error": "Against 76 potentials that were measured, or follow from measured constants, ωB97M-V's values with 12 outer waters were 0.20 V off on average (34% of their mean size), with a mean error of +0.12. The other methods' average misses were: PBE0-D3(BJ) 0.19, r²SCAN-D4 0.31, CCSD(T) 0.08 (on 12). Between like-charged cases that differ only in the ion or the ligand, the 104 changes were off by 35% of their measured mean size, and 96% of the 83 of 0.2 V or more had the right sign. Within one oxidation state, the 46 changes were off by 14% of their measured mean size, and 100% of the 35 of 0.2 V or more had the right sign. The check of ωB97M-V, whose marks were 0.3 V, 50% and 85%, was passed. For the 6 with this case's charges, the mean error was +0.16, with a standard deviation of 0.28. For the 3 with this ion, the mean error was +0.38. For the 47 with only water's ligands, the mean error was +0.14, with a standard deviation of 0.27.", "scatter": "Independent searches of one solute's outer waters scatter by about 6 kJ/mol, which here is a standard deviation of about 0.06 in the value.", "standard potential against the hydrogen electrode, in V": {"ωB97M-V": 1.46, "PBE0-D3(BJ)": 1.49, "r²SCAN-D4": 0.54}, "agreement": "The 3 methods agree in sign, and span 0.95, or 65% of ωB97M-V's value. They share the structures and the model of the water, whose errors aren't in that spread."}, {"model": "with no outer waters", "equation": "[Ce(OH)₃(H₂O)₄]⁺ + H⁺ + e⁻ ⇌ [Ce(OH)₂(H₂O)₅]⁺", "known_error": "Against 76 potentials that were measured, or follow from measured constants, ωB97M-V's values with no outer waters were 0.47 V off on average (83% of their mean size), with a mean error of +0.43. The other methods' average misses were: PBE0-D3(BJ) 0.36, r²SCAN-D4 0.27, LC-ωPBE-D3(BJ) 0.44, CCSD(T) 0.29 (on 12). Between like-charged cases that differ only in the ion or the ligand, the 104 changes were off by 29% of their measured mean size, and 99% of the 83 of 0.2 V or more had the right sign. Within one oxidation state, the 46 changes were off by 18% of their measured mean size, and 100% of the 35 of 0.2 V or more had the right sign. The check of ωB97M-V, whose marks were 0.3 V, 50% and 85%, was missed. For the 6 with this case's charges, the mean error was +0.26, with a standard deviation of 0.21. For the 3 with this ion, the mean error was +0.79. For the 47 with only water's ligands, the mean error was +0.43, with a standard deviation of 0.37.", "standard potential against the hydrogen electrode, in V": {"ωB97M-V": 1.26, "PBE0-D3(BJ)": 1.23, "r²SCAN-D4": 0.29, "LC-ωPBE-D3(BJ)": 1.61}, "agreement": "The 4 methods agree in sign, and span 1.32, or 105% of ωB97M-V's value. They share the structures and the model of the water, whose errors aren't in that spread.", "in_another_continuum": {"ωB97M-V in C-PCM": 1.16}}], "change_per_unit_of_pH_V": -0.059, "free_energy's_parts_kJ_per_mol, with H₂ as the reductant": {"ωB97M-V energy in a vacuum": -46.2, "ωB97M-V SMD solvation": -89.1, "B3LYP-D4 nuclear motion, with spin and symmetry": 14.0, "total with no outer waters": -121.3, "ωB97M-V change to the model with outer waters": -19.2, "total with 12 outer waters": -140.5}, "species": [{"species": "[Ce(OH)₃(H₂O)₄]⁺", "spin": "singlet", "coordination_number": 7, "shape": "pentagonal bipyramidal", "opposite_each_other": ["H₂O and H₂O", "OH and OH"], "bonds_to_the_centre": [{"donor": "OH", "B3LYP-D4_lengths_Å": [2.144, 2.148, 2.152], "ωB97M-V_bond_orders": [1.1, 1.09, 1.05]}, {"donor": "H₂O", "B3LYP-D4_lengths_Å": [2.562, 2.564, 2.597, 2.61], "ωB97M-V_bond_orders": [0.31, 0.31, 0.29, 0.29]}], "ωB97M-V_charges_e": {"Ce": 1.35, "H₂O, on average": 0.17, "OH, on average": -0.34}, "most_positive_proton": {"on": "O", "ωB97M-V_charge_e": 0.431, "B3LYP-D4_bond_length_Å": 0.971}, "ωB97M-V_levels_eV": {"highest filled": -10.694, "lowest empty": -0.701}, "ωB97M-V_dipole_D": 11.81, "ωB97M-V_SMD_solvation_energy_kJ_per_mol": -423.0, "B3LYP-D4_zero_point_energy_kJ_per_mol": 337.5, "symmetry_number": 2, "searched": {"relaxations by the learned potential": 264, "constitutions ranked by DFT": 18, "forms that DFT began to relax": 8}, "other_forms": [{"form": "[Ce(OH)₃(H₂O)₃]⁺", "spin": "singlet", "shape": "octahedral", "donors": {"OH": 3, "H₂O": 3}, "free_energy_above_it_with_no_outer_waters_kJ_per_mol": {"ωB97M-V": -1.3, "PBE0-D3(BJ)": -6.0, "r²SCAN-D4": 2.1, "LC-ωPBE-D3(BJ)": -6.0}}, {"form": "[CeO(OH)(H₂O)₄]⁺", "spin": "singlet", "shape": "octahedral", "donors": {"H₂O": 4, "OH": 1, "O": 1}, "free_energy_above_it_with_no_outer_waters_kJ_per_mol": {"ωB97M-V": -0.7, "PBE0-D3(BJ)": -5.8, "r²SCAN-D4": 15.8, "LC-ωPBE-D3(BJ)": -26.5}}], "B3LYP-D4_harmonic_wavenumbers_cm⁻¹": "45i 27i 56 60 72 78 89 92 96 114 115 123 128 134 147 159 194 200 218 226 235 244 303 308 321 371 378 393 398 412 419 436 441 455 495 505 1558 1561 1568 1593 3749 3753 3754 3757 3765 3768 3786 3830 3833 3835 3836", "B3LYP-D4_atoms_Å": "Ce 0.000 0.000 0.000; O 1.314 -0.497 -2.184; O 0.600 0.289 2.474; O -1.643 -0.310 -1.944; O -1.906 0.394 0.919; O 0.323 2.049 -0.557; O 0.030 -2.134 0.210; O 2.580 -0.054 0.392; H 2.984 -0.409 -0.417; H 1.190 0.163 -2.885; H -2.445 -0.329 1.277; H 1.313 -0.255 2.845; H -1.356 -0.917 -2.645; H 1.230 2.335 -0.756; H 0.695 -2.665 -0.259; H -0.161 0.157 3.062; H -2.522 -0.622 -1.674; H 1.101 -1.350 -2.597; H 2.910 -0.614 1.113", "forms_compared_with_outer_waters": {"about": "Each is from its own search, and as DFT left it. Their free energies are by ωB97M-V and the learned potential's vibrations, and are unsure by about 10 kJ/mol. ", "forms": [{"form": "[Ce(OH)₃(H₂O)₄]⁺", "spin": "singlet", "shape": "pentagonal bipyramidal", "donors": {"H₂O": 4, "OH": 3}, "free_energy_kJ_per_mol": 0}, {"form": "[Ce(OH)₃(H₂O)₃]⁺", "spin": "singlet", "shape": "octahedral", "donors": {"OH": 3, "H₂O": 3}, "free_energy_kJ_per_mol": 32}]}, "its_clusters_with_outer_waters": [{"hydrogen_bonds_given_to_the_outer_waters": 10, "hydrogen_bonds_taken_from_them": 5, "ωB97M-V_charge_on_them_e": 0.34, "B3LYP-D4_bonds_to_the_centre_Å": {"OH": [2.154, 2.154, 2.225], "H₂O": [2.508, 2.559, 2.559, 2.609]}, "ωB97M-V_chemical_potential_less_that_with_no_outer_waters_kJ_per_mol": -4.7}, {"hydrogen_bonds_given_to_the_outer_waters": 10, "hydrogen_bonds_taken_from_them": 5, "ωB97M-V_charge_on_them_e": 0.22, "B3LYP-D4_bonds_to_the_centre_Å": {"OH": [2.153, 2.192, 2.215], "H₂O": [2.487, 2.518, 2.523, 2.616]}, "ωB97M-V_chemical_potential_less_that_with_no_outer_waters_kJ_per_mol": -6.5}], "the_first_cluster's_B3LYP-D4_atoms_Å": "Ce 0.000 0.000 0.000; O 0.716 -0.410 -2.422; O 0.847 -0.205 2.352; O -2.085 -0.081 -1.481; O -1.593 0.802 1.208; O 0.651 2.031 -0.300; O -0.419 -2.170 0.259; O 2.550 -0.549 -0.062; H 2.764 -1.161 -0.807; H 0.010 -0.838 -2.960; H -2.221 0.183 1.612; H 1.620 -0.804 2.475; H -2.010 -0.680 -2.258; H 1.595 2.150 -0.544; H -0.657 -2.679 -0.547; H 0.141 -0.521 2.973; H -2.872 -0.388 -0.959; H 1.488 -1.020 -2.486; H 2.851 -1.013 0.761; O -2.537 -2.312 1.868; H -2.773 -3.238 2.025; H -1.738 -2.331 1.263; O 5.318 -2.363 3.600; H 5.282 -3.122 4.204; H 6.063 -2.557 3.010; O 3.473 1.961 -0.749; H 3.735 1.926 -1.682; H 3.286 1.025 -0.503; O 2.822 -2.152 -2.240; H 2.532 -3.075 -2.027; H 3.620 -2.224 -2.784; O -4.142 -0.962 0.064; H -4.745 -1.576 -0.382; H -3.664 -1.507 0.736; O 1.781 -4.530 -1.448; H 1.732 -4.435 -0.462; H 2.206 -5.383 -1.621; O 1.414 -3.879 1.170; H 0.984 -4.532 1.742; H 0.696 -3.230 0.909; O -1.399 -1.754 -3.523; H -1.692 -1.912 -4.432; H -1.234 -2.637 -3.106; O -1.187 -1.084 3.939; H -0.917 -1.746 4.593; H -1.730 -1.579 3.278; O 2.973 -1.898 2.233; H 2.544 -2.747 1.972; H 3.805 -2.107 2.719; O -0.826 -3.889 -1.990; H 0.094 -4.240 -1.900; H -1.415 -4.649 -1.878; O -1.425 2.650 -2.117; H -1.821 1.763 -2.003; H -0.637 2.599 -1.532"}, {"species": "[Ce(OH)₂(H₂O)₅]⁺", "spin": "doublet", "spins_tried": ["doublet"], "ωB97M-V_⟨S²⟩": 0.751, "coordination_number": 7, "shape": "distorted capped trigonal prismatic", "opposite_each_other": ["H₂O and OH", "H₂O and OH"], "bonds_to_the_centre": [{"donor": "OH", "B3LYP-D4_lengths_Å": [2.259, 2.269], "ωB97M-V_bond_orders": [0.8, 0.78]}, {"donor": "H₂O", "B3LYP-D4_lengths_Å": [2.616, 2.653, 2.655, 2.662, 2.708], "ωB97M-V_bond_orders": [0.28, 0.26, 0.25, 0.25, 0.22]}], "ωB97M-V_charges_e": {"Ce": 1.39, "H₂O, on average": 0.14, "OH, on average": -0.54}, "ωB97M-V_spin_on_the_centre": 1.01, "most_positive_proton": {"on": "O", "ωB97M-V_charge_e": 0.427, "B3LYP-D4_bond_length_Å": 0.97}, "ωB97M-V_levels_eV": {"highest filled": -8.102, "lowest empty": 0.303}, "ωB97M-V_dipole_D": 21.41, "ωB97M-V_SMD_solvation_energy_kJ_per_mol": -512.0, "B3LYP-D4_zero_point_energy_kJ_per_mol": 362.2, "symmetry_number": 0.5, "searched": {"relaxations by the learned potential": 521, "constitutions ranked by DFT": 18, "forms that DFT began to relax": 16}, "other_forms": [{"form": "[Ce(OH)₂(H₂O)₄]⁺", "spin": "doublet", "shape": "octahedral", "donors": {"H₂O": 4, "OH": 2}, "free_energy_above_it_with_no_outer_waters_kJ_per_mol": {"ωB97M-V": -2.8, "PBE0-D3(BJ)": -7.2, "r²SCAN-D4": -0.7, "LC-ωPBE-D3(BJ)": -8.4}}, {"form": "[Ce(OH)₂(H₂O)₃]⁺", "spin": "doublet", "shape": "square pyramidal", "donors": {"H₂O": 3, "OH": 2}, "free_energy_above_it_with_no_outer_waters_kJ_per_mol": {"ωB97M-V": 2.0, "PBE0-D3(BJ)": -6.5, "r²SCAN-D4": 2.7, "LC-ωPBE-D3(BJ)": -7.5}}], "B3LYP-D4_harmonic_wavenumbers_cm⁻¹": "84i 41 54 58 62 69 71 73 89 90 97 104 113 118 127 145 159 167 176 182 192 193 214 216 226 241 250 265 270 274 320 337 358 369 386 411 437 1562 1566 1568 1574 1575 3760 3762 3764 3764 3766 3823 3824 3840 3840 3842 3845 3845", "B3LYP-D4_atoms_Å": "Ce 0.000 0.000 0.000; O 1.009 -2.455 0.074; O -0.788 -0.841 2.348; O -0.105 -0.833 -2.517; O 2.077 0.120 1.734; O -2.234 -0.040 -0.394; O 0.005 2.221 0.415; O 2.255 0.524 -1.314; H 0.762 2.784 0.629; H -2.768 -0.748 -0.781; H 2.532 -0.722 1.891; H -1.574 -1.410 2.358; H 2.550 -0.111 -1.985; H 0.654 -1.310 -2.888; H 1.404 -2.768 -0.755; H -0.131 -1.302 2.894; H 2.998 0.598 -0.694; H 1.864 0.456 2.618; H -0.879 -1.374 -2.738; H 1.673 -2.645 0.756", "forms_compared_with_outer_waters": {"about": "Each is from its own search, and as DFT left it. Their free energies are by ωB97M-V and the learned potential's vibrations, and are unsure by about 10 kJ/mol. ", "forms": [{"form": "[Ce(OH)₂(H₂O)₅]⁺", "spin": "doublet", "shape": "capped octahedral", "donors": {"H₂O": 5, "OH": 2}, "free_energy_kJ_per_mol": 0}, {"form": "[Ce(OH)₂(H₂O)₅]⁺", "spin": "doublet", "shape": "capped trigonal prismatic", "donors": {"H₂O": 5, "OH": 2}, "free_energy_kJ_per_mol": 2}, {"form": "[Ce(OH)₂(H₂O)₄]⁺", "spin": "doublet", "shape": "octahedral", "donors": {"H₂O": 4, "OH": 2}, "free_energy_kJ_per_mol": 9}]}, "its_clusters_with_outer_waters": [{"hydrogen_bonds_given_to_the_outer_waters": 10, "hydrogen_bonds_taken_from_them": 7, "ωB97M-V_charge_on_them_e": 0.05, "B3LYP-D4_bonds_to_the_centre_Å": {"OH": [2.348, 2.351], "H₂O": [2.543, 2.581, 2.641, 2.678, 2.69]}, "ωB97M-V_chemical_potential_less_that_with_no_outer_waters_kJ_per_mol": -28.5}, {"hydrogen_bonds_given_to_the_outer_waters": 10, "hydrogen_bonds_taken_from_them": 7, "ωB97M-V_charge_on_them_e": 0.03, "B3LYP-D4_bonds_to_the_centre_Å": {"OH": [2.332, 2.353], "H₂O": [2.594, 2.624, 2.624, 2.631, 2.712]}, "ωB97M-V_chemical_potential_less_that_with_no_outer_waters_kJ_per_mol": -21.1}], "the_first_cluster's_B3LYP-D4_atoms_Å": "Ce 0.000 0.000 0.000; O 0.025 2.690 0.003; O 2.498 -3.194 0.510; O 1.256 0.664 2.226; O 2.426 0.721 -0.874; O -2.296 0.488 0.012; O 0.705 -1.959 -1.093; O -0.813 -1.693 1.714; O -0.473 0.683 -2.443; O -2.578 1.671 2.424; H 0.013 2.979 0.943; H 0.830 3.071 -0.421; H 3.310 -2.648 0.400; H 1.802 -2.751 -0.051; H 1.113 -0.017 2.928; H 0.819 1.491 2.546; H 3.060 0.712 -0.120; H 2.723 0.025 -1.507; H -2.532 1.181 -0.623; H 0.043 -2.576 -1.436; H -0.358 -1.632 2.586; H -1.746 -1.952 1.905; H -0.966 1.533 -2.463; H 0.260 0.754 -3.102; H -2.491 1.221 1.535; H -2.723 0.947 3.075; O 2.295 -3.498 3.181; H 3.216 -3.498 3.483; H 2.345 -3.381 2.192; O 2.647 -1.316 -2.675; H 1.882 -1.686 -2.115; H 3.309 -2.018 -2.759; O 1.603 0.654 -4.243; H 2.176 1.429 -4.144; H 2.083 -0.077 -3.785; O -0.231 2.876 2.717; H -1.148 2.471 2.704; H -0.235 3.578 3.384; O -1.898 3.005 -1.909; H -1.261 3.078 -1.159; H -1.794 3.821 -2.420; O 3.845 0.686 1.479; H 4.342 1.465 1.769; H 2.946 0.747 1.894; O -4.356 -1.120 0.105; H -3.576 -0.474 0.040; H -5.137 -0.567 0.254; O 4.826 -1.666 0.399; H 5.073 -1.439 -0.510; H 4.541 -0.815 0.802; O -2.971 -0.411 4.247; H -3.212 -1.141 3.629; H -3.761 -0.268 4.790; O 2.188 3.336 -1.551; H 2.944 3.832 -1.204; H 2.414 2.384 -1.412; O -3.414 -2.296 2.301; H -3.701 -3.216 2.391; H -3.877 -1.924 1.498; O 0.787 -1.416 3.909; H 1.394 -2.192 3.756; H 0.540 -1.421 4.844"}], "run_times": ["a search by a learned potential (OrbMol-v2, with a cheap continuum), with single points by B3LYP-D4 in C-PCM water in PySCF, 3 runs (3 to 22 atoms): 18 to 490 s each on 8 vCPUs (AMD EPYC).", "relaxation of the likeliest forms by B3LYP-D4 in C-PCM water, in PySCF, 2 runs (22 to 25 atoms): 441 to 1,206 s each on 8 vCPUs (AMD EPYC, Intel Xeon).", "a search by a learned potential (OrbMol-v2, with a cheap continuum), with single points and forces by B3LYP-D4 in C-PCM water in PySCF, 2 runs (25 to 26 atoms): 615 to 705 s each on 8 vCPUs (AMD EPYC).", "relaxation of the likeliest forms by B3LYP-D4 in C-PCM water, in PySCF (3 atoms): 17 s on 4 vCPUs (AMD EPYC).", "vibrations by B3LYP-D4 in C-PCM water, in PySCF, 2 runs (2 to 3 atoms): 5 to 7 s each on 4 vCPUs (AMD EPYC).", "def2-TZVPD single points in PySCF, in four functionals in SMD water, and in ωB97M-V also in C-PCM and a vacuum, 14 runs (2 to 20 atoms): 5 to 1,000 s each on 4 vCPUs (AMD EPYC, Intel Xeon).", "vibrations by B3LYP-D4 in C-PCM water, in PySCF, 6 runs (14 to 20 atoms): 225 to 683 s each on 16 vCPUs (AMD EPYC).", "a search for forms with more bound waters by a learned potential (OrbMol-v2, with a cheap continuum), with single points by B3LYP-D4 in C-PCM water in PySCF, 2 runs (25 to 26 atoms): 171 to 276 s each on 8 vCPUs (AMD EPYC, Intel Xeon).", "a search of outer waters by a learned potential (OrbMol-v2, with a cheap continuum), 10 runs (52 to 62 atoms): 617 to 2,030 s each on 32 vCPUs (AMD EPYC, Intel Xeon).", "relaxation with outer waters by B3LYP-D4 in C-PCM water, in PySCF, 8 runs (52 to 55 atoms): 1,001 to 2,238 s each on 16 vCPUs (AMD EPYC, Intel Xeon).", "a search of outer waters by a learned potential (OrbMol-v2, with a cheap continuum), with a closed-shell stand-in for the centre, 10 runs (52 to 62 atoms): 924 to 1,998 s each on 32 vCPUs (AMD EPYC, Intel Xeon).", "def2-TZVPD single points in PySCF, in three functionals in SMD water, 6 runs (55 to 62 atoms): 985 to 2,036 s each on 32 vCPUs (AMD EPYC, Intel Xeon).", "def2-TZVPD single points in PySCF, in three functionals in SMD water, 4 runs (52 to 53 atoms): 1,720 to 1,905 s each on 16 vCPUs (AMD EPYC, Intel Xeon).", "vibrations with outer waters by B3LYP-D4 in C-PCM water, in PySCF, 18 runs (55 to 62 atoms): 1,749 to 4,862 s each on 32 vCPUs (AMD EPYC, Intel Xeon).", "relaxation of the likeliest forms by B3LYP-D4 in C-PCM water, in PySCF, 4 runs (20 to 26 atoms): 219 to 2,119 s each on 16 vCPUs (AMD EPYC, Intel Xeon).", "a search by a learned potential (OrbMol-v2, with a cheap continuum and a closed-shell stand-in for the centre), with single points by B3LYP-D4 in C-PCM water in PySCF (26 atoms): 700 s on 8 vCPUs (Intel Xeon).", "a search by a learned potential (OrbMol-v2, with a cheap continuum and a closed-shell stand-in for the centre), with single points and forces by B3LYP-D4 in C-PCM water in PySCF (26 atoms): 832 s on 8 vCPUs (AMD EPYC).", "relaxation with outer waters by B3LYP-D4 in C-PCM water, in PySCF, 12 runs (53 to 62 atoms): 872 to 3,317 s each on 32 vCPUs (AMD EPYC, Intel Xeon).", "relaxation by B3LYP-D4 in C-PCM water, in PySCF (2 atoms): 17 s on 4 vCPUs (AMD EPYC)."]}